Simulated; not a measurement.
{"formula": "K2RuO3", "space_group": "P6_3/m", "property": "electric field gradients and quadrupole couplings", "method": {"name": "r²SCAN", "program": "dft", "known_error": "In our tests on 74 crystals, none a known magnet or with a U, 83 quadrupole couplings lay typically 10% from the measured ones, but small ones can be far off, and in four salts with nearly degenerate d orbitals Fe's Mössbauer splittings were mostly 1.6 to 3 times too large."}, "notes": ["The gradients are for atoms at rest. Vzz is the tensor's principal value of largest size. A coupling is the size of eQVzz/h, for the isotope's tabulated quadrupole moment Q (Stone, IAEA, INDC(NDS)-0833, 2021). A site's number counts its element's sites in the structure's order.", "The gradients are those of the magnetic state, whose order, uneven filling of the orbitals or slight distortion can give a site a gradient or an asymmetry that the structure's symmetry forbids. Where it makes a site's atoms differ, the largest is given. An NQR line leaves out the hyperfine field of that order, which would split it.", "The remaining notes are on the crystal's structure and ground state.", "r²SCAN can choose the wrong magnetic order, or give one to a crystal that really has none."], "caution": "The crystal's structure or ground state is in some doubt; see the notes after the results.", "values": {"sites": {"K1": {"Vzz_1e21_V_per_m2": -0.96, "asymmetry": 0.0, "Vzz_axis": "along c", "isotope": "39K", "quadrupole_coupling_size_MHz": 1.41, "highest_NQR_line_MHz": 0.703}, "K2": {"Vzz_1e21_V_per_m2": 1.76, "asymmetry": 0.0, "Vzz_axis": "along c", "isotope": "39K", "quadrupole_coupling_size_MHz": 2.56, "highest_NQR_line_MHz": 1.28}, "Ru": {"Vzz_1e21_V_per_m2": -9.07, "asymmetry": 0.0, "isotope": "101Ru", "quadrupole_coupling_size_MHz": 101, "highest_NQR_line_MHz": 30.3}, "O": {"Vzz_1e21_V_per_m2": 3.95, "asymmetry": 0.24, "isotope": "17O", "quadrupole_coupling_size_MHz": 2.44, "highest_NQR_line_MHz": 0.724}}}, "structure": {"cell": {"a": 6.381, "c": 7.197}, "sites": [["K", "2b", 0, 0, 0], ["K", "2c", "1/3", "2/3", 0.25], ["Ru", "2d", "2/3", "1/3", 0.25], ["O", "6h", 0.3595, 0.1016, 0.25]], "relaxed_in": "r²SCAN", "starting_structure": "a calculated one from the Open Quantum Materials Database"}, "ground_state": {"method": "r²SCAN", "program": "dft", "energy_above_hull_meV_per_atom": 21, "magnetic_order": "antiferromagnetic"}, "notes_on_the_results": {"notes": ["The remaining notes are on the crystal's structure and ground state.", "The crystal's relaxation began in space group P-3 with 12 atoms in the primitive cell, and ended within 0.03 Å of the higher symmetry of space group P6_3/m.", "Without a U, the gap in r²SCAN of a compound with moments on an open d shell can be several times too narrow.", "The ground state leaves out spin–orbit coupling, which is strong on Ru, and can change or remove the moments, and with them the order and any gap."]}, "run_times": {"this_property": ["r²SCAN single point with electric field gradients (12 atoms, 144 k-points, spin-polarised): 27 s on 16 vCPUs (Intel Xeon)."]}}